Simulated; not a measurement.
{"formula": "Cu2NiGaS4", "space_group": "I-42m", "property": "band gap", "method": {"name": "HSE06, without phonons or spin–orbit coupling", "program": "dft", "known_error": "In our tests on 44 magnetic insulators of 3d metals, HSE06 missed the measured gap, mostly an edge of absorption, by 0.7 eV on average, and was usually too wide."}, "notes": ["Whether the gap is direct is judged in the zone of the magnetic cell, which is 4 times as large as the crystal's primitive cell and folds its bands.", "HSE06 can open a false gap in a magnetic chalcogenide, pnictide or intermetallic compound of V, Cr, Fe, Co or Ni that is really a metal, or make a real gap far too wide: in one of our tests three times the measured one.", "The remaining notes are on the crystal's structure and ground state.", "Without a U, r²SCAN can turn an insulating sulfide or selenide with moments into a metal, as r²SCAN did GaV₄S₈ in our tests, though most such metals had no gap in HSE06 either.", "r²SCAN can give a metal moments that are too large, or that the real one lacks, and can choose the wrong order."], "caution": "The crystal's structure or ground state is in some doubt; see the notes after the results.", "values": {"band_gap_eV": 0.12, "gap_type": "indirect", "least_direct_gap_eV": 0.36}, "structure": {"cell": {"a": 5.228, "c": 10.457}, "sites": [["Cu", "4d", 0, 0.5, 0.25], ["Ni", "2a", 0, 0, 0], ["Ga", "2b", 0, 0, 0.5], ["S", "8i", 0.245, 0.245, 0.1246]], "relaxed_in": "r²SCAN", "starting_structure": "a calculated one from the Alexandria database"}, "ground_state": {"method": "r²SCAN", "program": "dft", "energy_above_hull_meV_per_atom": 27, "band_gap_eV": 0.0, "magnetic_order": "antiferromagnetic"}, "notes_on_the_results": {"notes": ["The remaining notes are on the crystal's structure and ground state.", "In its magnetic order, a distortion shifts atoms by up to 0.09 Å, which is averaged out in the structure that is given."]}, "run_times": {"this_property": ["HSE06 single point with band energies, 5 runs (32 atoms, 30 k-points, spin-polarised): from 3.7 min to 4.3 min (both of those: bands at 10 k-points) on 32 vCPUs (AMD EPYC), summing to 20 min.", "PBEsol+U single point, 2 runs (32 atoms, 9 k-points, spin-polarised): 26 to 31 s each on 4 vCPUs (AMD EPYC).", "PBEsol+U search for the lowest filling of the orbitals (32 atoms, 9 k-points, spin-polarised, light settings): 73 s on 16 vCPUs (AMD EPYC).", "Together these used 11 vCPU-hours."]}}